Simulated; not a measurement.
{"formula": "PtAlIrO6", "space_group": "P-31c", "property": "electric field gradients and quadrupole couplings", "method": {"name": "r²SCAN", "program": "dft", "known_error": "These runs use the DFT code's usual PAW data, as the ground state did."}, "notes": ["The gradients are for atoms at rest. Vzz is the tensor's principal value of largest size. A coupling is the size of eQVzz/h, for the isotope's tabulated quadrupole moment Q (Stone, IAEA, INDC(NDS)-0833, 2021).", "Spin–orbit coupling is left out, which can move the gradients at and beside Pt and Ir. In our tests it moved some heavy elements' by next to nothing, and Bi's in Bi₂Se₃ by over half.", "The gradients are those of the magnetic state, whose order, uneven filling of the orbitals or slight distortion can give a site a gradient or an asymmetry that the structure's symmetry forbids. Where it makes a site's atoms differ, the largest is given. An NQR line leaves out the hyperfine field of that order, which would split it.", "The gradient at Ir depends on how its open d shell is filled, which spin–orbit coupling, left out here, can change. In our tests on four salts of Fe with nearly degenerate d orbitals, the splittings were mostly 1.6 to 3 times too large.", "The remaining notes are on the crystal's structure and ground state.", "Without a U, r²SCAN can turn an insulating oxide or halide with moments into a metal.", "The magnetic orders were compared without spin–orbit coupling, which is strong on Ir, and can change which is lowest.", "r²SCAN can give a metal moments that are too large, or that the real one lacks, and can choose the wrong order."], "caution": "Some of these results are doubtful; see the notes after them.", "structure": {"cell": {"a": 4.941, "c": 8.453}, "sites": [["Pt", "2b", 0, 0, 0], ["Al", "2c", "1/3", "2/3", 0.25], ["Ir", "2d", "2/3", "1/3", 0.25], ["O", "12i", 0.0119, 0.3519, 0.1283]], "relaxed_in": "r²SCAN", "starting_structure": "a calculated one from the Alexandria database"}, "values": {"sites": {"Pt": {"Vzz_1e21_V_per_m2": null}, "Al": {"Vzz_1e21_V_per_m2": 0.19, "asymmetry": 0.0, "isotope": "27Al", "quadrupole_coupling_size_MHz": 0.689, "highest_NQR_line_MHz": 0.207}, "Ir": {"Vzz_1e21_V_per_m2": 16.9, "asymmetry": 0.0, "Vzz_axis": "along c", "isotope": "191Ir", "quadrupole_coupling_size_MHz": 333, "highest_NQR_line_MHz": 167}, "O": {"Vzz_1e21_V_per_m2": 11.3, "asymmetry": 0.77, "isotope": "17O", "quadrupole_coupling_size_MHz": 7.0, "highest_NQR_line_MHz": 1.92}}}, "ground_state": {"method": "r²SCAN", "program": "dft", "energy_above_hull_meV_per_atom": 84, "magnetic_order": "ferromagnetic"}, "notes_on_the_results": {"notes": ["In 10²¹ V/m², Vzz comes out as +1.11 (asymmetry 0.00) at Pt. That isn't given as a value, since it's what is left of large parts that cancel, on which our codes have disagreed.", "By Löwdin's projections in the DFT code, Ir's d orbitals hold 6.84 electrons, and dxy + dx²−y² − (dxz + dyz)/2 − dz² is +0.09, with z along the axis of Vzz. These counts move charge from anions to cations, so they compare only between sites with like neighbours, and to about 0.03 electron. A positive imbalance makes Vzz more positive, but uneven p orbitals, which aren't counted, often outweigh it.", "The gradient at Ir is less sure than the known error says.", "At Al and O, a coarser mesh of k-points may change the gradient by up to a quarter, or by 0.04 × 10²¹ V/m² where it is small.", "The remaining notes are on the crystal's structure and ground state.", "The Ir ions lie on a symmetry axis and, by a rough count from the net moment, may have their d level partly filled. Uniform strains that split it led to no clearly lower state, but no run started from a Jahn–Teller distortion that alternates from ion to ion. So r²SCAN could have missed a gap that needs such a distortion, or an order of the orbitals or charges.", "Spin–orbit coupling takes the ground state's density of states at the Fermi level from 0.33 to 0.26 per eV per atom."]}, "run_times": {"this_property": ["r²SCAN single point with electric field gradients (18 atoms, 1,296 k-points, spin-polarised): 37 s on 16 vCPUs (Intel Xeon).", "r²SCAN single point with electric field gradients on a coarser k-mesh as a check (18 atoms, 600 k-points, spin-polarised): 2.4 min on 4 vCPUs (Intel Xeon).", "r²SCAN single point (18 atoms, 600 k-points, spin-polarised): 27 s on 16 vCPUs (AMD EPYC).", "Together these used 26 vCPU-minutes."]}}